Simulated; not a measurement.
{"formula": "GdGaO3", "space_group": "Pnma", "property": "vacancy", "of": {"defect": "Gd vacancy", "charge": 0}, "method": {"name": "r²SCAN supercell, relaxed in a fixed cell", "program": "dft", "known_error": "In 25 pure metals the vacancy's energy was 0.3 eV from the measured one on average and up to 1.1 eV off, and five vacancies other than O's in compounds with a gap were 0.2 to 1.1 eV too low; no alloy or metallic compound was checked, and of magnetic compounds only two oxides, whose O vacancies were 0.3 and 0.9 eV too high."}, "notes": ["It is in an antiferromagnetic supercell of 80 atoms that repeats every 10.6 Å.", "In the compound the chemical potential of Gd is at most its element's, and wherever it is lower, the vacancy costs less by as much.", "Only the neutral defect was calculated, though in a crystal with a gap a charged one may cost less.", "The remaining notes are on the crystal's structure and ground state.", "The gap in r²SCAN is typically 20 to 30% too narrow, by our tests.", "r²SCAN can choose the wrong magnetic order, or give one to a crystal that really has none."], "caution": "Some of these results are doubtful; see the notes after them.", "structure": {"cell": {"a": 5.539, "b": 7.614, "c": 5.322}, "sites": [["Gd", "4c", 0.0603, 0.25, 0.4847], ["Ga", "4a", 0, 0, 0], ["O", "4c", 0.4716, 0.25, 0.5964], ["O", "8d", 0.2009, 0.5502, 0.7003]], "relaxed_in": "r²SCAN", "starting_structure": "a calculated one from the Materials Project"}, "values": {"formation_energy_with_its_atom_put_in_its_element_eV": 13.35, "the_same_with_no_atom_moved_eV": 15.15, "element_as": "ferromagnetic hcp Gd (space group P6_3/mmc)", "change_of_net_moment_muB": 6.0}, "ground_state": {"method": "r²SCAN", "program": "dft", "energy_above_hull_meV_per_atom": 24, "magnetic_order": "antiferromagnetic"}, "notes_on_the_results": {"notes": ["Relaxing moves the nearest atoms: 8 O by between 0.50 Å inwards and 0.33 Å outwards. The distances that shorten by 0.4 Å or more, to under 3.6 Å, are 1 Gd–O from 3.13 to 2.60 Å, 1 O–O from 3.04 to 1.33 Å, 1 Gd–O from 3.31 to 2.83 Å, 4 Ga–O from 3.94 to 3.30 Å and 2 O–O from 4.15 to 3.50 Å.", "The crystal's gap in r²SCAN is 4.65 eV, and the vacancy leaves 1.0 electrons in it, about 0.3 eV above the valence band, and 1.0 empty states in it, about 1.2 eV above the valence band. Further filled levels lie up to about 0.1 eV above the valence band.", "Many real oxides, nitrides and halides trap a hole on one or two anions beside a cation's vacancy, and a functional without exact exchange tends to spread it. So such a vacancy's empty levels may lie much deeper in the gap, and nothing here shows that it is a shallow acceptor.", "A learned potential (PET-OMat) gave DFT its first guess. It also pushed the atoms around this vacancy to look for other minima, and the lowest that it reached in that way led DFT to the form that counts. Such a search can miss a still lower one. Four further starting structures for DFT had a new bond between two of the vacancy's anions. Those gave no clearly lower form. Also relaxed: the same site from its first guess, 0.38 eV higher (its largest move is O's 0.21 Å); the same site from a starting structure with bonded anions, 0.64 eV higher (its largest move is O's 1.36 Å and its shortest new contact is O–O at 1.35 Å); the same site from a starting structure with bonded anions, 1.14 eV higher (its largest move is O's 1.23 Å, its shortest new contact is O–O at 1.50 Å and its highest filled level lies about 0.4 eV above the valence band); the same site from a starting structure with bonded anions, 1.24 eV higher.", "The remaining notes are on the crystal's structure and ground state.", "Learned potentials relaxed some other structures of this formula and put them higher, and DFT didn't calculate them, so one may still be lower."]}, "run_times": {"this_property": ["The learned potential PET-OMat, relaxations of a supercell with a vacancy (79 atoms, 1 defect position): 50 s on 16 vCPUs (AMD EPYC).", "r²SCAN relaxation in a fixed cell, 7 runs (8 k-points, spin-polarised): from 1.8 min (80 atoms, 5 steps) to 14 min (79 atoms, 20 steps) on 16 vCPUs, summing to 37 min.", "r²SCAN single point, 2 runs (20 atoms, spin-polarised): 21 s (32 k-points) and 28 s (64 k-points) on 4 vCPUs (AMD EPYC).", "r²SCAN single point, 2 runs (79 atoms, spin-polarised): 65 s (8 k-points) and 82 s (16 k-points) on 16 vCPUs (AMD EPYC).", "Together these used 11 vCPU-hours.", "Its runs, timed or not, include those on the perfect crystal, but not any shared ones behind its element's energy."]}}